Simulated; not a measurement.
{"formula": "InSnVCl6", "space_group": "P312", "property": "orbital make-up of the electronic states", "method": {"name": "r²SCAN+U+rVV10 (U = 1 eV on V), with Löwdin's projections of the states", "program": "our DFT code", "known_error": "In our tests on eleven compounds of Cr to Ni, VASP's U, which acts on other orbitals than our DFT code's, gave the d states 1 to 9 points more of the valence edge, in one made the lowest empty state another band's, and moved the d states' centre up by up to 0.4 eV and the anion's p down by up to 0.6 in the five where those were compared, while another choice of orbitals often changes a share by 10 to 60% of itself."}, "notes": ["Our DFT code projects the states on free atoms' orbitals, made orthogonal by Löwdin's method, and our own script averages over energy, so counts and shares are approximate.", "A shell's centre is the mean energy of the middle 80% of its filled states, over all its element's atoms, and its marks are the means around their 10% and 90% points. Its count includes its share of the bonds, so a formally empty shell has one too.", "Energies are from the valence-band top, and states are counted down to −17 eV. A shell may have gaps between its marks, so its centre is a mean and needn't be a level. Weight in a distant band can pull a mark far out, and the centre too.", "The U lowers the filled states of the shell that it acts on and raises the empty ones, so these figures depend on its size.", "The shares of the highest filled and the lowest empty state are means over any states that are degenerate with them. Those within 0.3 eV can differ, since a flatter band nearby can outweigh that state.", "The rest of the states lies in shells that aren't named, such as most elements' outer s, or in no orbital, as between the atoms. Most metals' empty p shells aren't projected on, so their neighbours' counts and shares take in part of that weight.", "These states are calculated without spin–orbit coupling, which would split In 5p and Sn 5p.", "The remaining notes are on the crystal's structure and ground state.", "In our tests on five chlorides and bromides, the gap in r²SCAN with a U was up to 1.5 eV too narrow.", "r²SCAN+U+rVV10 can choose the wrong magnetic order, or give one to a crystal that really has none."], "caution": "The crystal's structure or ground state is in some doubt; see the notes after the results.", "values": {"filled_shells": {"In 5s": {"electrons_per_atom": 1.9, "centre_eV": -2.17, "lower_mark_eV": -5.2, "upper_mark_eV": -0.4}, "In 5p": {"electrons_per_atom": 0.7, "centre_eV": null, "lower_mark_eV": null, "upper_mark_eV": -2.2}, "Sn 5s": {"electrons_per_atom": 1.9, "centre_eV": -4.98, "lower_mark_eV": -7.8, "upper_mark_eV": -0.5}, "Sn 5p": {"electrons_per_atom": 1.3, "centre_eV": null, "lower_mark_eV": null, "upper_mark_eV": -2.6}, "V 3d": {"electrons_per_atom": 3.4, "centre_eV": -2.49, "lower_mark_eV": -5.5, "upper_mark_eV": -0.6}, "Cl 3p": {"electrons_per_atom": 5.4, "centre_eV": -3.31, "lower_mark_eV": -4.8, "upper_mark_eV": -1.8}}, "shares_within_0.3_eV_of_the_valence_band_top_percent": {"Cl 3p": 42, "V 3d": 25, "In 5s": 15, "Sn 5s": 14, "In 5p": 1, "the rest": 2}, "shares_within_0.3_eV_of_the_conduction_band_bottom_percent": {"V 3d": 79, "Cl 3p": 16, "Sn 5s": 2, "Sn 5p": 1, "In 5s": 1, "In 5p": 1, "the rest": 1}, "shares_of_the_highest_filled_state_percent": {"Cl 3p": 41, "V 3d": 27, "In 5s": 17, "Sn 5s": 11, "the rest": 2}, "shares_of_the_lowest_empty_state_percent": {"V 3d": 87, "Cl 3p": 10, "In 5p": 1, "Sn 5p": 1, "the rest": 1}, "other_spins_edge_below_the_valence_band_top_eV": 0.18, "other_spins_edge_above_the_conduction_band_bottom_eV": 1.54, "top_and_bottom_have_opposite_spins": false}, "structure": {"cell": {"a": 6.878, "c": 6.386}, "sites": [["In", "1a", 0, 0, 0], ["Sn", "1d", "1/3", "2/3", 0.5], ["V", "1f", "2/3", "1/3", 0.5], ["Cl", "6l", 0.388, 0.0438, 0.7194]], "relaxed_in": "r²SCAN+U+rVV10 (U = 1 eV on V)", "starting_structure": "a calculated one from the Alexandria database"}, "ground_state": {"method": "r²SCAN+U+rVV10", "program": "our DFT code", "energy_above_hull_meV_per_atom": 137, "magnetic_order": "ferromagnetic", "kind_of_order_is_decided_in_this_method": false}, "notes_on_the_results": {"notes": ["Part of In 5p lies far down, among the s bands, which pull its lower mark down to −15.6 eV, and can pull its centre too, which comes out at −6.14 eV, so neither is given as a value.", "Part of Sn 5p lies far down, among the s bands, which pull its lower mark down to −15.5 eV, and can pull its centre too, which comes out at −5.72 eV, so neither is given as a value.", "The remaining notes are on the crystal's structure and ground state.", "The magnetic order is undecided, since the lowest states are too close to rank with confidence.", "The gap depends on the order: in r²SCAN+U+rVV10 and on the same k-points, another state, with opposed spins and no net moment, has a gap that is 0.17 eV wider.", "The electrons with a U may settle in several states, and this is the lowest that a search found in this cell."]}, "run_times": {"this_property": ["Our DFT code, r²SCAN+U+rVV10 single point with density of states (9 atoms, 5×5×5 k-mesh, 900-point k-mesh for the density of states, spin-polarised): 42 s on 16 vCPUs (Intel Xeon)."]}}